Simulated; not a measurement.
{"formula": "NaTlTiF6", "space_group": "P312", "property": "Bader charges", "method": {"name": "r²SCAN, with Bader's analysis of the density", "program": "our DFT code", "known_error": "In our tests on over 100 crystals, our DFT code's and VASP's mean charges of an element differed by 0.01 e in the median, and by about 0.3 e at most, in perchlorates, where our DFT code's match a calculation with all the electrons."}, "notes": ["A Bader charge is not an oxidation state: in a salt it's usually smaller, and in an alloy it also counts how the atoms share the space.", "Our own script averages the atoms' charges, and gives any maximum of the density on a bond between two like atoms of a non-metal or metalloid to those atoms.", "The values leave out spin–orbit coupling.", "The remaining notes are on the crystal's structure and ground state.", "The gap of a halide in r²SCAN is typically 25 to 35% too narrow, by our tests."], "structure": {"cell": {"a": 5.678, "c": 5.662}, "sites": [["Na", "1a", 0, 0, 0], ["Tl", "1d", "1/3", "2/3", 0.5], ["Ti", "1e", "2/3", "1/3", 0], ["F", "6l", 0.3855, 0.0726, 0.811]], "relaxed_in": "r²SCAN", "starting_structure": "a calculated one from the Alexandria database"}, "values": {"mean_charges_e": {"Na": 0.91, "Tl": 0.94, "Ti": 2.54, "F": -0.73}, "mean_basin_volumes_Å3": {"Na": 8.3, "Tl": 32.3, "Ti": 6.5, "F": 17.1}}, "ground_state": {"method": "r²SCAN", "program": "our DFT code", "energy_above_hull_meV_per_atom": 22, "magnetic_order": "none"}, "notes_on_the_results": {"notes": ["The basins leave out 5% of the cell, where the density is under 0.001 electrons per bohr³."]}, "run_times": {"this_property": ["Our DFT code, r²SCAN single point with Bader charges (9 atoms, 7×7×7 k-mesh): 17 s on 4 vCPUs (AMD EPYC)."]}}